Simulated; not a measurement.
{"formula": "CrPd12Pt3", "space_group": "P4/mmm", "property": "electric field gradients and quadrupole couplings", "method": {"name": "r²SCAN", "program": "our DFT code", "known_error": "These runs use our DFT code's usual PAW data, as the ground state did."}, "notes": ["The gradients are for atoms at rest. Vzz is the tensor's principal value of largest size. A coupling is the size of eQVzz/h, for the isotope's tabulated quadrupole moment Q (Stone, IAEA, INDC(NDS)-0833, 2021). A site's number counts its element's sites in the structure's order.", "Spin–orbit coupling is left out, which can move the gradients at and beside Pt. In our tests it moved some heavy elements' by next to nothing, and Bi's in Bi₂Se₃ by over half.", "The gradients are those of the magnetic state, whose order, uneven filling of the orbitals or slight distortion can give a site a gradient or an asymmetry that the structure's symmetry forbids. Where it makes a site's atoms differ, the largest is given. An NQR line leaves out the hyperfine field of that order, which would split it.", "The remaining notes are on the crystal's structure and ground state.", "r²SCAN puts the magnetic metals Cr, Fe and Co too low in energy beside many of their compounds, so one that has been made can seem unstable, most of all where that element is among its competing phases.", "r²SCAN can give a metal moments that are too large, or that the real one lacks, and can choose the wrong order."], "caution": "Some of these results are doubtful; see the notes after them.", "values": {"sites": {"Cr": {"Vzz_1e21_V_per_m2": 0.64, "asymmetry": 0.0, "isotope": "53Cr", "quadrupole_coupling_size_MHz": 2.32, "highest_NQR_line_MHz": 1.16}, "Pd1": {"Vzz_1e21_V_per_m2": -4.04, "asymmetry": 0.0, "isotope": "105Pd", "quadrupole_coupling_size_MHz": 64.4, "highest_NQR_line_MHz": 19.3}, "Pd2": {"Vzz_1e21_V_per_m2": -1.61, "asymmetry": 0.0, "isotope": "105Pd", "quadrupole_coupling_size_MHz": 25.6, "highest_NQR_line_MHz": 7.69}, "Pd3": {"Vzz_1e21_V_per_m2": -1.31, "asymmetry": 0.0, "isotope": "105Pd", "quadrupole_coupling_size_MHz": 21.0, "highest_NQR_line_MHz": 6.29}, "Pd4": {"Vzz_1e21_V_per_m2": -2.46, "asymmetry": 0.29, "isotope": "105Pd", "quadrupole_coupling_size_MHz": 39.3, "highest_NQR_line_MHz": 11.6}, "Pd5": {"Vzz_1e21_V_per_m2": -0.75, "asymmetry": 0.41, "isotope": "105Pd", "quadrupole_coupling_size_MHz": 11.9, "highest_NQR_line_MHz": 3.46}, "Pt1": {"Vzz_1e21_V_per_m2": -0.54, "asymmetry": 0.0, "Vzz_axis": "along c"}, "Pt2": {"Vzz_1e21_V_per_m2": -1.98, "asymmetry": 0.0, "Vzz_axis": "along c"}}}, "structure": {"cell": {"a": 3.901, "c": 15.697}, "sites": [["Cr", "1a", 0, 0, 0], ["Pd", "1c", 0.5, 0.5, 0], ["Pd", "1d", 0.5, 0.5, 0.5], ["Pd", "2h", 0.5, 0.5, 0.2481], ["Pd", "4i", 0, 0.5, 0.1221], ["Pd", "4i", 0, 0.5, 0.3746], ["Pt", "1b", 0, 0, 0.5], ["Pt", "2g", 0, 0, 0.2493]], "relaxed_in": "r²SCAN", "starting_structure": "a calculated one from the Alexandria database"}, "ground_state": {"method": "r²SCAN", "program": "our DFT code", "energy_above_hull_meV_per_atom": 33, "magnetic_order": "ferrimagnetic", "kind_of_order_is_decided_in_this_method": false}, "notes_on_the_results": {"notes": ["At Pt2, a coarser mesh of k-points changes the gradient by 11%.", "By Löwdin's projections in our DFT code, Pt1's d orbitals hold 8.97 electrons, and dxy + dx²−y² − (dxz + dyz)/2 − dz² is 0.00, with z along the axis of Vzz; Pt2's d orbitals hold 8.99 electrons, and dxy + dx²−y² − (dxz + dyz)/2 − dz² is −0.03, with z along the axis of Vzz. These counts move charge from anions to cations, so they compare only between sites with like neighbours, and to about 0.03 electron. A positive imbalance makes Vzz more positive, but uneven p orbitals, which aren't counted, often outweigh it.", "The gradient at Pd1, Pd2, Pd3, Pd4, Pd5, Pt1 and Pt2 is what is left of large parts that cancel. In our repeats of gradients over 0.3 × 10²¹ V/m² that passed our other checks, our DFT code's and VASP's sizes differed by over a quarter at 3 of 36 sites of Pd.", "At Cr, Pd1, Pd2, Pd3, Pd4 and Pd5, a coarser mesh of k-points may change the gradient by up to a quarter, or by 0.04 × 10²¹ V/m² where it is small.", "We haven't compared a gradient at Pt1 and Pt2 with measurement, so the known error doesn't cover it.", "The remaining notes are on the crystal's structure and ground state.", "The magnetic order is undecided, since the lowest states are too close to rank with confidence."]}, "run_times": {"this_property": ["Our DFT code, r²SCAN single point with electric field gradients (16 atoms, 768 k-points, spin-polarised): 6.5 min on 4 vCPUs (Intel Xeon).", "Our DFT code, r²SCAN single point with electric field gradients on a coarser k-mesh as a check (16 atoms, 392 k-points, spin-polarised): 3.4 min on 4 vCPUs (Intel Xeon).", "Our DFT code, r²SCAN single point (16 atoms, 1,152 k-points, spin-polarised): 2.9 min on 16 vCPUs (Intel Xeon).", "Together these used 86 vCPU-minutes."]}}